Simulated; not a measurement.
{"formula": "YNi2B2", "space_group": "C2/c", "property": "surface energy and work function", "of": {"face": "(1 1 -1)", "termination": "Y, with Ni at 0.16 Å beneath it as cut"}, "method": {"name": "r²SCAN on a slab", "program": "dft", "known_error": "In our r²SCAN tests, work functions were 0.2 eV too low on average and up to 0.7 (37 faces of 16 crystals), and five elements' mean surface energies within 21% of measurement; compounds' are untested."}, "notes": ["The slab has no spin, so any moment that Ni would take up at the face is left out.", "The surface stress is rough: in our test on one face of a metal, it went from 0.8 to 1.9 N/m with the mesh and the thickness.", "The slab is bare and stoichiometric. A learned potential (PET-OMat) chose its cut and starting positions, from which r²SCAN relaxed it. A reconstruction may have been missed, and no other thickness was tried."], "values": {"surface_energy_J_per_m2": 1.82, "work_function_eV": 2.71, "tensile_surface_stress_averaged_over_directions_N_per_m": 1.6, "outer_atoms_move_out_from_slab_middle_A": {"Y": -0.12}}, "structure": {"cell": {"a": 8.372, "b": 5.287, "c": 6.796, "beta": 126.96}, "sites": [["Y", "4e", 0, 0.1181, 0.25], ["Ni", "8f", 0.125, 0.406, 0.7005], ["B", "8f", 0.1708, 0.3258, 0.0265]], "relaxed_in": "r²SCAN", "starting_structure": "a calculated one from the Materials Project", "slab": {"atoms": 30, "thickness_A": 12.4, "surface_cell": {"a": 4.95, "b": 6.04, "gamma": 102.7}}}, "ground_state": {"method": "r²SCAN", "program": "dft", "energy_above_hull_meV_per_atom": 0, "magnetic_order": "none"}, "notes_on_the_results": {"notes": ["The cut breaks 27.4 Y–Ni (2.82 to 2.99 Å), 6.9 Ni–B (2.02 Å), 6.9 Y–B (2.86 Å), 3.4 Ni–Ni (2.44 Å) and 3.4 Y–Y (3.62 Å) bonds per nm², for the two new faces together."]}, "run_times": {"this_property": ["The learned potential PET-OMat, first guess at the structure, which DFT may not use (10 atoms): 8 s on 4 vCPUs (Intel Xeon).", "The learned potential PET-OMat, screening and relaxations of candidate slabs, 3 runs (at most 112 atoms): from 47 s (1 face) to 4.0 min (15 faces) on 16 vCPUs (AMD EPYC), summing to 5.7 min.", "r²SCAN relaxation in a fixed cell, 3 runs (cell with vacuum): from 41 s (30 atoms, 48 k-points, 5 steps) to 2.2 min (60 atoms, 30 k-points, 8 steps) on 16 vCPUs (AMD EPYC), summing to 4.2 min.", "r²SCAN single point, 6 runs: from 26 s (10 atoms, 1,584 k-points) to 1.7 min (70 atoms, 44 k-points, cell with vacuum) on 16 vCPUs (AMD EPYC), summing to 6.4 min.", "Together these used 4.3 vCPU-hours.", "These runs were for 3 cuts of its faces together."]}}